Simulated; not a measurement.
{"formula": "Sc3Pd4Ag", "space_group": "R-3m", "property": "Bader charges", "method": {"name": "r²SCAN, with Bader's analysis of the density", "program": "our DFT code", "known_error": "In our tests on over 100 crystals, our DFT code's and VASP's mean charges of an element differed by 0.01 e in the median, and by about 0.3 e at most, in perchlorates, where our DFT code's match a calculation with all the electrons."}, "notes": ["Sites are numbered by element in the order of the structure's list, and are given only where an element's atoms differ by 0.05 e or more.", "A Bader charge is not an oxidation state: in a salt it's usually smaller, and in an alloy it also counts how the atoms share the space.", "Our own script averages the atoms' charges, and gives any maximum of the density on a bond between two like atoms of a non-metal or metalloid to those atoms.", "Electrons between the atoms, as in an electride, count as an atom's unless the density has a maximum there."], "values": {"mean_charges_e": {"Sc": 1.63, "Pd": -1.15, "Ag": -0.27}, "charges_of_unlike_sites_e": {"Pd1": -1.08, "Pd2": -1.23}, "mean_basin_volumes_Å3": {"Sc": 10.5, "Pd": 22.0, "Ag": 18.4}}, "structure": {"cell": {"a": 4.615, "c": 22.419}, "sites": [["Sc", "3a", 0, 0, 0], ["Sc", "6c", 0, 0, 0.2422], ["Pd", "6c", 0, 0, 0.1183], ["Pd", "6c", 0, 0, 0.3714], ["Ag", "3b", 0, 0, 0.5]], "relaxed_in": "r²SCAN", "starting_structure": "a calculated one from the Alexandria database"}, "ground_state": {"method": "r²SCAN", "program": "our DFT code", "energy_above_hull_meV_per_atom": 20, "magnetic_order": "none"}, "run_times": {"this_property": ["Our DFT code, r²SCAN single point with Bader charges (8 atoms, 864 k-points): 25 s on 4 vCPUs (AMD EPYC)."]}}